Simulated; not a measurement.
{"formula": "BaGa4", "space_group": "I4/mmm", "property": "electron–phonon coupling and superconductivity", "method": {"name": "Harmonic phonons and their coupling to the electrons by linear response in r²SCAN, without spin–orbit coupling, and then the isotropic Eliashberg equations, with an assumed μ* of 0.13, the conventional value (arXiv:cond-mat/9604124), which we take at the phonons' root mean square energy", "program": "dft", "known_error": "In our tests on 39 superconductors it gave 0.3 to 5.5 times the measured transition temperature, and typically 1.3 times, on 20 its λ was typically 1.5 times the value inferred from experiment, and a few metals that hardly superconduct, or don't, got transitions of up to 12 K."}, "notes": ["The mesh of phonons stands for a supercell 13 Å wide. The electrons' smearing of 0.4 eV, with which the phonons were calculated, can hide a weak charge-density wave. For the sums over the Fermi surface, the phonons and their coupling were interpolated onto a much denser mesh.", "Our own script gets the gap at 0 K, which is Δ and not 2Δ, from the isotropic transition by Mitrović's fit, the coherence length from that gap, and the penetration depth from λ and the plasma energy, as means over directions for a crystal without defects."], "caution": "Some of these results are doubtful; see the notes after them.", "values": {"electron_phonon_coupling_lambda": 0.42, "lambda_by_the_element_that_moves": {"Ba": 0.08, "Ga": 0.34}, "three_lowest_branches_share_of_lambda_percent": 27, "most_strongly_coupled_share_of_the_zone_that_gives_half_of_lambda_percent": 33, "superconducting_temperature_K": 0.34, "superconducting_temperature_at_other_mu_star_K": {"0.10": 0.75, "0.16": 0.13}, "superconducting_temperature_anisotropic_K": 0.35, "superconducting_temperature_by_mcmillans_formula_K": 0.41, "superconducting_temperature_by_allen_and_dynes_formula_K": 0.41, "superconducting_gap_meV": 0.052, "london_penetration_depth_nm": 49, "coherence_length_nm": 2400, "sommerfeld_coefficient_with_phonon_enhancement_mJ_per_K2_per_mol_of_formula_units": 4.4, "states_of_both_spins_at_fermi_level_per_eV_per_atom": 0.27, "plasma_energy_eV": 4.8, "root_mean_square_fermi_speed_1e6_m_per_s": 0.86, "coupling_weighted_logarithmic_mean_phonon_energy_meV": 13, "coupling_weighted_root_mean_square_phonon_energy_meV": 15, "lambda_times_mean_square_phonon_energy_meV2": 99, "phonon_energy_below_which_half_of_lambda_lies_meV": 14, "highest_phonon_energy_meV": 25}, "structure": {"cell": {"a": 4.574, "c": 10.685}, "sites": [["Ba", "2a", 0, 0, 0], ["Ga", "4d", 0, 0.5, 0.25], ["Ga", "4e", 0, 0, 0.378]], "relaxed_in": "r²SCAN", "starting_structure": "a measured one from the Crystallography Open Database"}, "ground_state": {"method": "r²SCAN", "program": "dft", "energy_above_hull_meV_per_atom": 0, "magnetic_order": "none"}, "notes_on_the_results": {"notes": ["The anisotropic transition temperature is from equations that let the gap vary over the Fermi surface, and follow the density of states away from the Fermi level. At a quarter of that temperature, the middle 90% of the states at the Fermi level have gaps of 0.046 to 0.057 meV, a spread of 21% of their mean. With a transition under 1 K, that spread is unsure, and isn't among the values.", "With an eighth of the points on the mesh for the Fermi surface, λ comes out 1% higher, and the transition within 0.1 K. The full mesh's density of states is within 3% of the converged one. The phonons' own mesh wasn't refined. At q = (0.5, 0, 0.5) in the reciprocal axes of the cell that is given, where a distortion would double the primitive cell, the phonons are merely interpolated, so an instability there could be missed."]}, "run_times": {"this_property": ["r²SCAN single point, 2 runs (5 atoms): 5 s (75 k-points) and 7 s (864 k-points) on 4 vCPUs (AMD EPYC).", "r²SCAN relaxation (5 atoms, 400 k-points, 2 steps): 7 s on 4 vCPUs (AMD EPYC).", "r²SCAN DFPT electron–phonon coupling with its ground state, Boltzmann resistivity and Eliashberg equations (5 atoms, 432 k-points, 16-point q-mesh, 8,192-point fine k- and q-mesh): 44 min on 16 vCPUs (AMD EPYC).", "Together these used 12 vCPU-hours."]}}